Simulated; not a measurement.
{"formula": "Cr3Rh", "space_group": "Pm-3n", "property": "magnetic ground state among collinear orders", "method": {"name": "r²SCAN", "program": "dft", "known_error": "On metals of V to Ni other than oxides and halides in our tests, it told rightly whether a magnet has a net moment or is an antiferromagnet in 82 of 96, made strong magnets' net moments 14% too large on average, and gave moments to 13 of 22 that have no magnetic order."}, "notes": ["The moments are spins alone, and a site's is that within a sphere whose radius is about 0.4 of its atom's shortest bond.", "r²SCAN puts the magnetic metals Cr, Fe and Co too low in energy beside many of their compounds, so one that has been made can seem unstable, most of all where that element is among its competing phases.", "r²SCAN can give a metal moments that are too large, or that the real one lacks, and can choose the wrong order."], "caution": "Some of these results are doubtful; see the notes after them.", "structure": {"cell": {"a": 4.747}, "sites": [["Cr", "6c", 0.25, 0, 0.5], ["Rh", "2a", 0, 0, 0]], "relaxed_in": "r²SCAN", "starting_structure": "a calculated one from the Materials Project"}, "values": {"magnetic_order": "antiferromagnetic", "kind_of_order_is_decided_in_this_method": true, "net_moment_μB_per_formula_unit": 0.0, "site_moments_μB": {"Cr": [2.42, -2.42]}, "list_of_orders": [{"order": "the ground state's order (spins opposed in all of the Cr–Cr pairs at 2.37 Å and half at 2.91 Å)", "energy_meV_per_magnetic_atom": -346}, {"order": "spins opposed in 2/3 of the Cr–Cr pairs at 2.37 Å and 1/3 at 2.91 Å", "energy_meV_per_magnetic_atom": -252}, {"order": "spins opposed in half of the Cr–Cr pairs at 2.37 Å and half at 2.91 Å", "energy_meV_per_magnetic_atom": -235}, {"order": "spins opposed in none of the Cr–Cr pairs at 2.37 Å and 2/3 at 2.91 Å (1.6 μB on Cr)", "energy_meV_per_magnetic_atom": -85}, {"order": "parallel spins (0.9 μB on Cr)", "energy_meV_per_magnetic_atom": 0}]}, "ground_state": {"method": "r²SCAN", "program": "dft", "energy_above_hull_meV_per_atom": 142}, "notes_on_the_results": {"notes": ["By their coarse meshes of k-points, the list's energies can be several meV off.", "Spins are opposed in all of the Cr–Cr pairs at 2.37 Å and in half at 2.91 Å. The spins form alternating (111) layers, 1.4 Å apart.", "This is the lowest state found from 38 collinear starts. The list's distances and energies, per Cr, are from rougher runs with fewer k-points, on one structure close to the final one. With the two compared states relaxed and with the full k-points, this state lies 283 meV per Cr below parallel spins.", "In its magnetic order, a distortion strains the crystal by up to 1.1%, which is averaged out in the structure that is given."]}}